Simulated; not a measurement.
{"formula": "LiAcPt2Ge2", "space_group": "P-3m1", "property": "Bader charges", "method": {"name": "r²SCAN, with Bader's analysis of the density", "program": "our DFT code", "known_error": "In our tests on over 100 crystals, our DFT code's and VASP's mean charges of an element differed by 0.01 e in the median, and by about 0.3 e at most, in perchlorates, where our DFT code's match a calculation with all the electrons."}, "notes": ["A Bader charge is not an oxidation state: in a salt it's usually smaller, and in an alloy it also counts how the atoms share the space.", "Our own script averages the atoms' charges, and gives any maximum of the density on a bond between two like atoms of a non-metal or metalloid to those atoms.", "Electrons between the atoms, as in an electride, count as an atom's unless the density has a maximum there.", "The values leave out spin–orbit coupling."], "values": {"mean_charges_e": {"Li": 0.87, "Ac": 1.81, "Pt": -1.38, "Ge": 0.04}, "mean_basin_volumes_Å3": {"Li": 3.3, "Ac": 25.1, "Pt": 26.7, "Ge": 18.4}}, "structure": {"cell": {"a": 4.364, "c": 7.187}, "sites": [["Li", "1a", 0, 0, 0], ["Ac", "1b", 0, 0, 0.5], ["Pt", "2d", "1/3", "2/3", 0.1877], ["Ge", "2d", "1/3", "2/3", 0.8228]], "relaxed_in": "r²SCAN", "starting_structure": "a calculated one from the Alexandria database"}, "ground_state": {"method": "r²SCAN", "program": "our DFT code", "energy_above_hull_meV_per_atom": 9, "magnetic_order": "none"}, "run_times": {"this_property": ["Our DFT code, r²SCAN single point with Bader charges (6 atoms, 847 k-points): 23 s on 4 vCPUs (AMD EPYC)."]}}